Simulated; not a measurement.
{"series": "The residual resistivity of CuAl2 (θ phase) with W on sites of Al", "what_changes": "their number", "about": "These values are gathered from the members' own records, and the series may have further members that aren't given here. A pair of members is compared in the methods that have both. The methods disagree on it if two put it in opposite orders, each by more than any stated margin, and it's otherwise too close to tell if one is within that margin. Signs are counted likewise. A percentage is null where the mean size is within the margin. Agreement between methods doesn't show that they're right.", "quantities": [{"quantity": "the residual resistivity, in µΩ·cm", "methods_and_checks": ["The Kubo–Greenwood formula on plane-wave DFT in VASP, with our own extrapolation from an added scattering rate η to none, in three random supercells of about 200 sites, with their atoms at rest after relaxations by a learned potential and then PBEsol. The cells' scatter leaves a value unsure by several per cent or more, in all the methods alike, so close members' order is unsure. We didn't calculate whether a crystal would hold so much disorder. We compared about 680 of our results with about 3 defects for each 100 sites, in PBEsol, with the dilute limit by another method and program, which they needn't match exactly. In hosts with ample carriers, about 530 defects with no spin gave a median of 0.99 times that limit, with four fifths between 0.78 and 1.22 times, and all between 0.3 and 2.5. Another 70 weak scatterers, whose limit is under 5 µΩ·cm, gave 0.8 to 2.3 times, and 34 that were run with spin 0.2 to 1.9. In semimetals and other hosts with few carriers, 46 gave 0.1 to 3.3 times. That leaves out the cases that we call unresolved and ten whose guests lay in another place, and no larger amount was compared. The functionals share these errors, so their spread is no bound on them. This method narrowly passed its lab check on crystals. r²SCAN (or PBEsol, for three with moments) was off by a factor of 1.32 on average, where our limit for passing is 1.35, against the measured residual resistivities of 21 crystals with 2 to 26% of vacancies or solutes. It gave 0.6 to 1.3 times the measured value, but 3.5 times for one nitride whose perfect crystal is unstable. It put in the right order all ten pairs that differ only in amount, and whose measured values differ by over 20%. None had interstitials or exchanged atoms, and none was of NiAl, TiN, Ru, Mo, Rh or Ir."], "members": [{"member": "2.9 for each 100 of all its sites, which is 4% of its Al sites", "r²SCAN": 48.7, "PBEsol": 47.1, "LDA": 46.6}, {"member": "6.2 for each 100 of all its sites, which is 9% of its Al sites", "r²SCAN": 91.5, "PBEsol": 86.6, "LDA": 85.3}, {"member": "11.9 for each 100 of all its sites, which is 18% of its Al sites", "note": "A cell changed its shape by 4%, which a film's surroundings might not allow.", "r²SCAN": 126.0, "PBEsol": 120.0, "LDA": 119.0}], "agreement": {"margin": 2.0, "all methods": {"on_each_member's_sign": {"agree": 3, "disagree": 0}, "on_each_pair's_order": {"agree": 3, "disagree": 0}}, "PBEsol against r²SCAN": {"on_each_member's_sign": {"agree": 3, "disagree": 0}, "on_each_pair's_order": {"agree": 3, "disagree": 0}, "mean_difference": -4.17, "mean_absolute_difference_as_percent_of_the_mean_size": 4.7, "mean_absolute_difference_in_changes_between_members_as_percent_of_their_mean_size": 5.7}, "LDA against r²SCAN": {"on_each_member's_sign": {"agree": 3, "disagree": 0}, "on_each_pair's_order": {"agree": 3, "disagree": 0}, "mean_difference": -5.1, "mean_absolute_difference_as_percent_of_the_mean_size": 5.7, "mean_absolute_difference_in_changes_between_members_as_percent_of_their_mean_size": 6.3}}}]}